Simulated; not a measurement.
{"material": "perovskite SrTiO₃ with 1 Cd for Sr in 4 formula units, stress-free", "wanted": "its permittivity, soft modes and gap, as a capacitor's dielectric", "series": ["perovskite SrTiO₃ with 1 M for Sr in 4 formula units, stress-free: M changes", "perovskite SrTiO₃ with n times 1 Cd for Sr, in the lowest arrangement found, stress-free: the share changes", "perovskite SrTiO₃ with n times 1 Cd for Sr, with its cations in a quasi-random order, stress-free: the share changes"], "method": "Plane-wave PAW DFT in VASP 6.6.1 (a patched build, r10), at 0 K and without spin, in a neutral periodic cell, Sr₃CdTi₄O₁₂. It has a cutoff of 600 eV, mostly the GW potentials, a correction for Pulay stress, and 16 k-points, moved a quarter of a step off Γ. The learned potential PET-MAD searched for distortions from 34 shaken starts, and PBEsol relaxed its lowest 2 minima and went on from the lowest. Each functional relaxed the atoms and the lattice itself, and went on downhill wherever a vibration at Γ was unstable, alone or with a strain, whose stiffness was taken from the learned potential. So only distortions with this cell's period were tried. Force constants are by central differences: along all 57 directions in PBEsol, and along the soft and polar ones (12 in r²SCAN+rVV10 and 13 in the LDA) in the others, with PBEsol's between the rest. Optical permittivities and Born charges are by perturbation theory, which VASP doesn't have for meta-GGAs. So each permittivity that is labelled r²SCAN+rVV10 has that functional's structure and forces, but PBEsol's optical part and Born charges on that structure. For fields of 1 MV/cm, the atoms are relaxed at fixed strain under the field's forces on their zero-field Born charges, with the symmetry that the field leaves. Gaps are on a finer mesh through Γ. A hybrid's is for the r²SCAN+rVV10 structure, as PBEsol's gap there plus the hybrid's change from it on a coarse mesh. The dielectric-dependent hybrid is PBE0 with its share of exact exchange set to 1 over PBEsol's mean optical permittivity there.", "definitions": "Permittivities are relative and at fixed strain, for one domain with classical ions at 0 K, and have no part from moving walls, hopping defects or carriers. a, b and c are the conventional axes of the ideal perovskite structure, as this cell deforms them. Where it shears them, values along a, b and c are along the three perpendicular directions that lie nearest to them. A mean is a third of the trace. A numerical range is for every force constant being 0.1 eV/Å² stiffer or softer, and a permittivity is given as over a value where a direction that carries a dipole is too flat to resolve. The permittivity between two fields is the change in electric displacement over the change in field, each applied to the relaxed cell. An axis's soft mode is the lowest transverse vibration that gives at least a tenth of the ions' permittivity along it, or else the one that gives most. Where several give about a tenth, a slight change in the forces can change which that is. A negative frequency is an imaginary one. A polar distortion is one that allows a polarisation which the ions on their ideal sites wouldn't, and may be only a dopant's off-centring. Shifts are from the nearest ideal sites, less the anions' mean shift. Their polarisation has no part from the electrons, and includes that of the atoms that move around a dopant or vacancy, which isn't ferroelectricity. Space groups hold within 0.012 Å, and coordinations are Hoppe's effective ones. A cell's framework is the bonds of the cations on Ti's sites, up to 1.3 times each one's mean length. The cell counts as its phase while it keeps most of the ideal framework's bonds, gains few others, and keeps roughly its shape, so it may be tilted, distorted, or rebuilt around a dopant.", "known_errors": ["Against measurements, where the first method is judged by marks that were set beforehand. In these checks alone, a cell with any polar distortion counts as having a 1/ε of 0, since none of the measured crystals is ferroelectric.", "1/ε of titanates and KTaO₃ at room temperature, in r²SCAN+rVV10, PBEsol and the LDA: 5 values are off by a mean 46%, 61% and 32%, or with signs −43%, −61% and −12% (mark 20%). That misses. Scored again afterwards, with each polar cell's own permittivity: 5 values are off by a mean 36%, 42% and 32%, or with signs −33%, −41% and −12%.", "1/ε of rutile, titanates and BaZrO₃ under 50 K, in r²SCAN+rVV10, PBEsol and the LDA: 6 values are off by a mean 32%, 49% and 31%, or with signs −27%, −49% and −2.7% (mark 20%). That misses.", "1/ε between undoped oxides or their axes, in r²SCAN+rVV10, PBEsol and the LDA: 20 changes are off by 23%, 24% and 26% of their mean size (mark 50%); the sign is right in 20, 20 and 20 of 20 (mark 80%). That passes. Scored again afterwards, with each polar cell's own permittivity: 20 changes are off by 24%, 26% and 26% of their mean size; the sign is right in 20, 19 and 20 of 20.", "1/ε with doping or alloying, in rutile, perovskites and MgO, where Al in rutile has only a sign, in r²SCAN+rVV10, PBEsol and the LDA: 7 changes are off by 132%, 122% and 136% of their mean size (mark 50%); the sign is right in 8, 5 and 7 of 10 (mark 80%). That misses. Scored again afterwards, with each polar cell's own permittivity: 7 changes are off by 62%, 72% and 63% of their mean size; the sign is right in 8, 6 and 7 of 10.", "Whether a crystal, alloy or strained film is ferroelectric when cold, in r²SCAN+rVV10, PBEsol and the LDA: it's right in 17, 15 and 17 of 19 (mark 80%). That passes.", "SrTiO₃'s permittivity between ±1 MV/cm at room temperature, from a fit that is probably extrapolated, and which of two directions in rutile a field lowers more, in r²SCAN+rVV10, PBEsol and the LDA: 1 value is off by 39%, 54% and 17%, or with signs 39%, 54% and 17% (mark 30%); the sign is right in 1, 1 and 1 of 1 (mark 100%). That misses.", "Undoped oxides' soft modes at room temperature, in r²SCAN+rVV10, PBEsol and the LDA: 11 values are off by a mean 17%, 27% and 15%, or with signs −14%, −27% and −9% (mark 15%). That misses.", "Undoped oxides' lattice constants at room temperature, in r²SCAN+rVV10, PBEsol and the LDA: 12 values are off by a mean 0.2%, 0.3% and 1.2%, or with signs −0.2%, −0.3% and −1.2% (mark 0.5%). That passes.", "Undoped oxides' optical permittivity, which for the first method is PBEsol's on its structure, in r²SCAN+rVV10, PBEsol and the LDA: 7 values are off by a mean 15%, 16% and 15%, or with signs 15%, 16% and 15% (mark 10%). That misses.", "Undoped oxides' gaps, mostly optical ones, in HSE06, the dielectric-dependent hybrid, r²SCAN+rVV10, PBEsol and the LDA: 18 values are off by a mean 8%, 6%, 29%, 42% and 40%, or with signs −2.6%, 3.0%, −29%, −42% and −40% (mark 10%); 11 changes are off by 38%, 20%, 38%, 48% and 43% of their mean size (mark 50%); the sign is right in 10, 11, 10, 9 and 10 of 11 (mark 80%). That passes.", "Undoped SrTiO₃ is slightly ferroelectric here in r²SCAN+rVV10 and PBEsol, but not in the LDA, so a change that undoes this can raise its permittivity. The real crystal isn't polar even when cold, because of its ions' quantum motion, which is left out here.", "A ferroelectric cell's permittivity is that of one frozen domain. So a dopant or strain that makes it more polar can lower it here, and yet raise it at room temperature, by bringing the Curie point nearer. No such permittivity has a check against measurements.", "A finer k-mesh moved a soft mode's force constant by up to 0.1 eV/Å² in rutile, anatase and SrTiO₃, which is about 3% of a permittivity of 100, and 30% of one of 1,000. Equivalent axes can differ by as much. Four cases were repeated whole on finer meshes, which moved their gaps by under 1%.", "In the first 63 repeats in Quantum ESPRESSO, with other potentials, PBEsol's 1/ε differed by a median 3%. Soft crystals differed more: KTaO₃'s permittivity was about 330 here and 2,500 there, and BaO's 109 and 75.", "A doped cell is one arrangement, and not an average over them. So the arrangement, and the cell's shape, can decide the sign of a change, and of a trend with the share.", "The learned potential slightly favours polar forms. Of the first 135 cells that were searched again from another seed, two ended lower, by 1 and 4 meV per formula unit. "], "doubts": ["Some of these results are doubtful; see the notes after them."], "optical_permittivity_along_a_b_c": {"LDA": [6.46, 6.73, 6.53]}, "its_share_of_the_ions'_permittivity": {"LDA": [0.53, 0.2, 0.88]}, "gap_eV": {"LDA": 2.09, "HSE06": 3.68, "dielectric-dependent hybrid": 3.55}, "dielectric-dependent_hybrid's_share_of_exact_exchange": 0.154, "space_group": {"r²SCAN+rVV10": "Cm, with a polar distortion", "PBEsol": "P1, with a polar distortion", "LDA": "Amm2, with a polar distortion"}, "a_b_c_A": {"LDA": [3.813, 3.83, 3.845]}, "angles_deg": {"LDA": [90.0, 90.0, 90.0]}, "volume_per_formula_unit_A3": {"LDA": 56.15}, "polarisation_of_the_ions'_shifts_by_formal_charges_uC_per_cm2": {"LDA": 4.5}, "notes_on_the_results": {"doubts": ["In r²SCAN+rVV10 and PBEsol a vibration that carries a dipole is so soft that the static permittivity along a (the most polarisable axis in PBEsol) is uncertain by more than 20%.", "The functionals differ more than twofold on the static permittivity along a (the most polarisable axis in PBEsol).", "The functionals differ more than twofold on the polarisation of its ions' shifts, so their static permittivities are for different states.", "In r²SCAN+rVV10, PBEsol and the LDA the cell is polar, so its permittivity may be a frozen ferroelectric's, and far from that at room temperature."]}, "run_times": ["a search with the learned potential PET-MAD (20 atoms): 97 s on 16 vCPUs (Intel Xeon).", "PBEsol relaxation in VASP, 3 runs (20 atoms): 212 to 616 s each on 16 vCPUs (AMD EPYC).", "PBEsol forces on displaced atoms in VASP, 7 runs (20 atoms): 706 to 1,389 s each on 16 vCPUs (AMD EPYC, Intel Xeon).", "r²SCAN+rVV10 relaxation in VASP (20 atoms): 735 s on 16 vCPUs (AMD EPYC).", "PBEsol permittivity and Born charges by perturbation theory in VASP, 2 runs (20 atoms): 525 to 978 s each on 16 vCPUs (AMD EPYC, Intel Xeon).", "r²SCAN+rVV10 forces on displaced atoms in VASP, 3 runs (20 atoms): 663 to 1,277 s each on 16 vCPUs (AMD EPYC).", "r²SCAN+rVV10 relaxation under constant forces in VASP, 3 runs (20 atoms): 629 to 1,363 s each on 16 vCPUs (AMD EPYC).", "r²SCAN+rVV10 levels on a fine mesh in VASP (20 atoms): 283 s on 16 vCPUs (Intel Xeon).", "PBEsol relaxation under constant forces in VASP, 2 runs (20 atoms): 620 to 655 s each on 16 vCPUs (AMD EPYC).", "PBEsol levels on a fine mesh in VASP, 2 runs (20 atoms): 121 to 180 s each on 16 vCPUs (AMD EPYC).", "LDA relaxation in VASP (20 atoms): 391 s on 16 vCPUs (AMD EPYC).", "LDA forces on displaced atoms in VASP, 2 runs (20 atoms): 154 to 386 s each on 16 vCPUs (AMD EPYC, Intel Xeon).", "LDA permittivity and Born charges by perturbation theory in VASP (20 atoms): 849 s on 16 vCPUs (Intel Xeon).", "LDA relaxation under constant forces in VASP (20 atoms): 318 s on 16 vCPUs (AMD EPYC).", "LDA levels on a fine mesh in VASP (20 atoms): 196 s on 16 vCPUs (AMD EPYC).", "HSE06 single point in VASP (20 atoms): 607 s on 32 vCPUs (AMD EPYC).", "dielectric-dependent hybrid single point in VASP (20 atoms): 404 s on 32 vCPUs (Intel Xeon)."]}